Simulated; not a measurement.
{"formula": "Fe4Ni2GeSi", "space_group": "P-4m2", "property": "magnetocrystalline anisotropy and orbital moments", "method": {"name": "r²SCAN with spin–orbit coupling, in the projected form, by second variation, summed by tetrahedra, without the spins' canting", "program": "dft", "known_error": "On 20 ferromagnetic metals in our tests, given their measured structures and orders, it had the measured easy direction for 16 and the anisotropy constant within a factor of two for 10, but another order can reverse its sign. r²SCAN has no unique form for spins that can tilt. On 60 random magnets with small cells, in the DFT code but with smearing, older PAW data and coarser k-meshes, the spin–orbit part in its multicollinear form, which we trust less, differed from the projected form's by a median of 21%, and had the other sign for 6."}, "notes": ["The anisotropy is for 0 K, and includes the dipolar energy. We haven't tested the orbital moments against measurements.", "An element's sites are numbered as they come in the structure.", "The remaining notes are on the crystal's structure and ground state.", "r²SCAN puts the magnetic metals Cr, Fe and Co too low in energy beside many of their compounds, so one that has been made can seem unstable, most of all where that element is among its competing phases.", "r²SCAN can give a metal moments that are too large, or that the real one lacks, and can choose the wrong order."], "caution": "Some of these results are doubtful; see the notes after them.", "structure": {"cell": {"a": 4.008, "c": 5.694}, "sites": [["Fe", "1a", 0, 0, 0], ["Fe", "1c", 0.5, 0.5, 0.5], ["Fe", "2g", 0, 0.5, 0.2548], ["Ni", "2g", 0, 0.5, 0.7432], ["Ge", "1b", 0.5, 0.5, 0], ["Si", "1d", 0, 0, 0.5]], "relaxed_in": "r²SCAN", "starting_structure": "a calculated one from the Open Quantum Materials Database"}, "values": {"anisotropy_constant_MJ_per_m3": 0.0088, "anisotropy_energy_meV_per_magnetic_atom": 0.0008, "easy_axis": "c", "direction_is_clear_of_the_k_point_error": false, "spin_magnetisation_T": 1.39, "orbital_moments_μB": {"spins along c": {"Fe1": 0.046, "Fe2": 0.041, "Fe3": 0.029, "Ni": 0.028, "Si": -0.003}, "spins along a": {"Fe1": 0.044, "Fe2": 0.042, "Fe3": 0.029, "Ni": 0.028, "Si": -0.003}}}, "ground_state": {"method": "r²SCAN", "program": "dft", "energy_above_hull_meV_per_atom": 29, "magnetic_order": "ferromagnetic"}, "notes_on_the_results": {"notes": ["Spin–orbit coupling is added to the collinear state by second variation. In r²SCAN the spin moments within atomic spheres are Fe1 2.93, Fe2 2.89, Fe3 2.14, Ni 0.56 μB. The magnetic atoms are taken to be those of Fe1, Fe2, Fe3 and Ni.", "The easy axis comes out as c. Spins at right angles to it, along a, cost 0.0008 meV per magnetic atom more, so K = 0.009 MJ/m³, to within about 0.040 from the k-points and how they are summed. K is too near its error, so which direction is easier isn't settled.", "In meV per magnetic atom, the energy along a less that along c is made of +0.0006 from spin–orbit coupling in second variation with smearing, +0.0001 from removing the smearing and +0.0001 from the dipolar fields between the atoms (without a sample's shape). Half the change in each element's spin–orbit energy is Fe +0.0010, Ni −0.0010, Ge +0.0008, Si −0.0002. That splits what two elements cause together equally between them, and would add up to the first part if second order were exact.", "Orbital moments are means over a site's atoms, projected on orthogonalised (Löwdin) atomic orbitals, in second variation, and positive where parallel to the atom's spin.", "The anisotropy field 2|K|/M would be 0.0158 T and the hardness 0.08, but no field, magnetic hardness or energy product is given as a value, since K's sign isn't settled.", "The elements' parts nearly cancel, so second variation may be far off a self-consistent result.", "The dipolar part is summed over the spin density of the run without spin–orbit coupling. It leaves out each atom's field on itself, taking an atom to be all the points that lie nearest to it.", "In its projected form, r²SCAN sees the spin density only along the direction that is being tested, so a tilt of the spins away from that direction has no exchange field. Symmetry lets the spins cant when they lie along some of these directions. The projected form leaves out the energy of that canting, which can exceed the whole anisotropy, and reverse its sign.", "The finest k-mesh has 15,309 points. The directions' energies are summed on it by tetrahedra, which have no smearing but converge more slowly with the k-mesh. The density, the spin and orbital moments and the elements' shares have a Gaussian smearing of 0.1 eV. The PAW data and the cutoff, of 561 eV, are the defaults of the DFT code."]}, "run_times": {"this_property": ["r²SCAN single point (8 atoms, 567 k-points, spin-polarised): 61 s on 4 vCPUs (Intel Xeon).", "NumPy and SciPy, dipolar sum over the spin density: 7 s on 4 vCPUs (Intel Xeon).", "r²SCAN single point with force-theorem magnetic anisotropy, continued from the converged state, 2 runs (8 atoms, 567 k-points, spin-polarised): 12 min (4,536-point k-mesh for the non-self-consistent bands) and 22 min (15,309-point k-mesh for the non-self-consistent bands) on 4 vCPUs (Intel Xeon).", "Together these used 2.3 vCPU-hours."]}}